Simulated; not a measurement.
{"material": "La₀.₅Y₀.₅Sc₀.₇₅Lu₀.₂₅O₃/PbZrO₃ on La₀.₅Y₀.₅Sc₀.₇₅Lu₀.₂₅O₃(001)", "family": "junctions of perovskite oxides", "design": {"substrate": "La0.5Y0.5Sc0.75Lu0.25O3", "face": "001", "first": "La0.5Y0.5Sc0.75Lu0.25O3", "second": "PbZrO3"}, "junction": "La₀.₅Y₀.₅Sc₀.₇₅Lu₀.₂₅O₃/PbZrO₃ on La₀.₅Y₀.₅Sc₀.₇₅Lu₀.₂₅O₃(001)", "structure": "perovskite", "substrate": "La₀.₅Y₀.₅Sc₀.₇₅Lu₀.₂₅O₃", "face": "(001)", "method": {"program": "dft", "version": "0.2.0 for most permittivities and relaxations of superlattices", "settings": "PAW at 520 eV. Each layer is relaxed in r²SCAN as a strained bulk crystal. Its band edges are those of a dielectric-dependent hybrid, which is PBE0 with its share of exact exchange set once to the inverse of the layer's electronic permittivity in r²SCAN. r²SCAN adds the shifts from a finer k-mesh and from spin–orbit coupling. The potentials at the atoms of an r²SCAN superlattice line up the two layers, whose middles are held while the interfaces relax, and the barriers are the mean of its two interfaces'."}, "check_against_measurements": {"summary": "The barrier for holes was compared with five measured junctions (Schafranek et al., 2011; Treske et al., 2015; Baniecki et al., 2017; Kim et al., 2019; Hoffmann et al., 2026), which are too few for a verdict. Two of the five are photoemission values that their authors think 0.3 and 0.4 eV too small, and two more junctions were left out since laboratories disagree. Its mean error was 0.58 eV in a value, more than the measured values' mean size of 0.34 eV, and 0.43 eV in a change between two junctions, which beats predicting no change (0.73 eV) only through one of the five. Two barriers calculated as 1.1 eV were measured as 0.16 and 0.30 eV, and one calculated as −0.54 eV as 0.15 eV. HSE06, which hadn't been chosen beforehand, did better on the same five, with 0.37 eV in a value and 0.16 eV in a change. The barrier for electrons did worse than predicting no change, with a mean error of 1.2 eV on six junctions, whose values were derived from valence offsets and gaps, or from tunnelling fits that their authors call underestimates (Kim et al., 2017 and 2019; Cho et al., 2021). Alloys and the gaps are unchecked.", "properties": {"barrier for holes": {"bar": "missed, with too few cases, an error in a change of 0.43 eV, against a bar of 0.35 and 0.73 for predicting no change, and an error in a value of 0.58 eV, against a bar of 0.17", "least_change_taken_as_resolved": "0.75 eV"}}, "failed": {"barrier for electrons": "an error in a change of 0.83 eV, against a bar of 0.13 and 0.27 for predicting no change"}}, "warnings": "An alloy is one small ordered cell, the interfaces are undoped, and the atoms don't vibrate. Whether a layer could be grown, or would relax its strain, separate or take another structure, is untested. Each bulk layer keeps a centre of inversion, so a ferroelectric is calculated unpolarised. The superlattice's free planes can polarise. In five junctions with a titanate, barring their moves in the plane changed the r²SCAN line-up by up to 0.05 eV. Relaxed in the DFT code's r²SCAN, eleven alloys' lattice constants lay from 0.1% below to 0.8% above the interpolated ones, so an alloy's strains can be out by that much. Two B cations in equal amounts are in rock-salt order, whose gap may be far from a random alloy's. The layers share an AO plane at one interface and a BO₂ plane at the other, and the barriers are the mean of the two. Those planes leave no charge even where the cations' valences differ, so any electron gas is left out.", "definitions": "The barrier for electrons is the second layer's conduction edge less the first's, and that for holes is the first's valence edge less the second's. Of the four methods, the last is the result, and the only one that the check against measurements speaks of. The substrate only sets the lattice in the plane. Strain is positive under tension, against a lattice that in an alloy is interpolated linearly between calculated ones.", "barriers_from_the_first_layer_into_the_second_eV": {"r²SCAN": {"electrons": -1.308, "holes": -0.044}, "HSE06": {"electrons": -1.775, "holes": -0.483}, "dielectric-dependent hybrid": {"electrons": -1.912, "holes": -0.71}, "that hybrid with spin–orbit coupling": {"electrons": -2.273, "holes": -0.54}}, "calculated_alignment": "straddling (type I)", "layers": [{"material": "La₀.₅Y₀.₅Sc₀.₇₅Lu₀.₂₅O₃", "is_an_ordered_model_of_an_alloy": true, "strains_along_the_cell_vectors_in_the_plane_percent": [0.0, 0.0], "principal_strains_in_the_plane_percent": [0.0, 0.0], "strain_along_the_growth_percent": 0.33, "mean_bonds_A": {"Sc–O": 2.112, "Lu–O": 2.188}, "warning": "The spin–orbit shift of a valence edge with Lu 4f in it is r²SCAN's, and is too large. In LaLuO₃ the DFT code gives 0.21 eV in r²SCAN, and 0.04 eV in the hybrid itself.", "mean_B_O_B_angles_degrees": {"in the plane": 143.5, "across the plane": 140.5}, "electronic_permittivity_r2scan": 4.44, "share_of_exact_exchange": 0.225, "orbitals_of_the_edges_r2scan": {"valence": {"O 2p": 0.77, "Lu 4f": 0.202, "La 5d": 0.007, "Y 4d": 0.008}, "conduction": {"O 2p": 0.037, "Sc 3d": 0.617, "Lu 5d": 0.055, "La 5d": 0.098, "La 4f": 0.169, "Y 4d": 0.023}}, "gap_eV": {"r²SCAN": 4.366, "HSE06": 5.829, "dielectric-dependent hybrid": 6.321, "that hybrid with spin–orbit coupling": 6.16}, "structure_before_relaxing_A": {"symbols": ["O", "O", "O", "O", "O", "O", "O", "O", "O", "O", "O", "O", "Sc", "Sc", "Sc", "Lu", "La", "Y", "La", "Y"], "cell": [[5.699, 0.0, 0.0], [0.0, 5.699, 0.0], [0.0, 0.0, 8.059]], "positions": [[1.282275, 1.567225, -0.20149], [4.131775, 1.282275, 0.20149], [1.567225, 4.416725, -0.20149], [4.416725, 4.131775, 0.20149], [0.284929, 0.0, 2.01475], [2.564571, 2.8495, 2.01475], [1.282275, 1.567225, 4.23099], [4.131775, 1.282275, 3.82801], [1.567225, 4.416725, 4.23099], [4.416725, 4.131775, 3.82801], [-0.284929, 0.0, 6.04425], [3.134429, 2.8495, 6.04425], [0.0, 0.0, 0.0], [2.8495, 2.8495, 0.0], [0.0, 0.0, 4.0295], [2.8495, 2.8495, 4.0295], [2.8495, 0.0, 2.01475], [0.0, 2.8495, 2.01475], [2.8495, 0.0, 6.04425], [0.0, 2.8495, 6.04425]]}, "structure_after_relaxing_A": {"symbols": ["O", "O", "O", "O", "O", "O", "O", "O", "O", "O", "O", "O", "Sc", "Sc", "Sc", "Lu", "La", "Y", "La", "Y"], "cell": [[5.699, 0.0, 0.0], [0.0, 5.699, 0.0], [0.007703, -0.044492, 8.085334]], "positions": [[1.125862, 1.694191, 7.584834], [4.01606, 1.161087, 0.459792], [1.690643, 4.493421, 7.625542], [4.580842, 3.960317, 0.5005], [0.590327, 0.331204, 2.013149], [2.103904, 3.031441, 1.970229], [1.051481, 1.722559, 4.626934], [3.996445, 1.053715, 3.583191], [1.710258, 4.600793, 4.502144], [4.655222, 3.931949, 3.4584], [5.116376, -0.375696, 6.072185], [3.6028, 2.623067, 6.115106], [0.0, 0.0, -0.0], [2.8495, 2.8495, -0.0], [0.003852, -0.022246, 4.042667], [2.853352, 2.827254, 4.042667], [2.907209, -0.273049, 1.997535], [-0.082106, 2.545065, 1.962379], [2.799494, 0.228557, 6.087799], [0.08981, 3.109443, 6.122955]]}}, {"material": "PbZrO₃", "is_an_ordered_model_of_an_alloy": false, "strains_along_the_cell_vectors_in_the_plane_percent": [-2.51, -2.51], "principal_strains_in_the_plane_percent": [-2.51, -2.51], "strain_along_the_growth_percent": 2.42, "mean_bonds_A": {"Zr–O": 2.094}, "mean_B_O_B_angles_degrees": {"in the plane": 153.5, "across the plane": 162.0}, "electronic_permittivity_r2scan": 5.96, "share_of_exact_exchange": 0.168, "orbitals_of_the_edges_r2scan": {"valence": {"O 2p": 0.753, "Pb 6s": 0.238}, "conduction": {"O 2s": 0.146, "O 2p": 0.086, "Zr 4s": 0.011, "Zr 5s": 0.01, "Zr 4d": 0.055, "Pb 6p": 0.69}}, "gap_eV": {"r²SCAN": 3.014, "HSE06": 3.571, "dielectric-dependent hybrid": 3.699, "that hybrid with spin–orbit coupling": 3.347}, "structure_before_relaxing_A": {"symbols": ["O", "O", "O", "O", "O", "O", "O", "O", "O", "O", "O", "O", "Zr", "Zr", "Zr", "Zr", "Pb", "Pb", "Pb", "Pb"], "cell": [[5.699, 0.0, 0.0], [0.0, 5.699, 0.0], [0.0, 0.0, 8.394291]], "positions": [[1.282275, 1.567225, -0.20987], [4.131775, 1.282275, 0.20987], [1.567225, 4.416725, -0.20987], [4.416725, 4.131775, 0.20987], [0.284933, 0.0, 2.098573], [2.564567, 2.8495, 2.098573], [1.282275, 1.567225, 4.407015], [4.131775, 1.282275, 3.987276], [1.567225, 4.416725, 4.407015], [4.416725, 4.131775, 3.987276], [-0.284933, 0.0, 6.295718], [3.134433, 2.8495, 6.295718], [0.0, 0.0, 0.0], [2.8495, 2.8495, 0.0], [0.0, 0.0, 4.197146], [2.8495, 2.8495, 4.197146], [2.8495, 0.0, 2.098573], [0.0, 2.8495, 2.098573], [2.8495, 0.0, 6.295718], [0.0, 2.8495, 6.295718]]}, "structure_after_relaxing_A": {"symbols": ["O", "O", "O", "O", "O", "O", "O", "O", "O", "O", "O", "O", "Zr", "Zr", "Zr", "Zr", "Pb", "Pb", "Pb", "Pb"], "cell": [[5.699, 0.0, 0.0], [0.0, 5.699, 0.0], [0.0, 0.0, 8.466789]], "positions": [[1.130202, 1.717662, 8.238946], [3.979702, 1.131838, 0.227843], [1.719298, 4.567162, 8.238946], [4.568798, 3.981338, 0.227843], [0.33176, 0.048426, 2.116697], [2.51774, 2.897926, 2.116697], [1.130202, 1.717662, 4.461237], [3.979702, 1.131838, 4.005552], [1.719298, 4.567162, 4.461237], [4.568798, 3.981338, 4.005552], [5.36724, -0.048426, 6.350092], [3.18126, 2.801074, 6.350092], [0.0, -0.0, 0.0], [2.8495, 2.8495, 0.0], [0.0, -0.0, 4.233395], [2.8495, 2.8495, 4.233395], [2.82902, -0.102338, 2.116697], [0.02048, 2.747162, 2.116697], [2.86998, 0.102338, 6.350092], [-0.02048, 2.951838, 6.350092]]}}], "superlattice": {"thicknesses_A": {"La₀.₅Y₀.₅Sc₀.₇₅Lu₀.₂₅O₃": 22.2, "PbZrO₃": 27.5}, "atoms_held": [1, 3, 6, 8, 11, 14, 17, 20, 23, 26, 29, 31, 34, 36, 39, 42, 45, 48, 51, 53, 56, 59, 63, 66, 70, 73, 76, 79, 82, 85, 89, 92, 95, 98, 102, 105, 108, 111, 115, 118], "structure_before_relaxing_A": {"symbols": ["O", "O", "O", "O", "O", "O", "O", "O", "O", "O", "O", "O", "O", "O", "O", "O", "O", "O", "O", "O", "O", "O", "O", "O", "O", "O", "O", "O", "O", "O", "O", "O", "O", "Sc", "Sc", "Sc", "Sc", "Sc", "Sc", "Sc", "Sc", "Lu", "Lu", "Lu", "La", "La", "La", "Y", "Y", "Y", "La", "La", "Y", "Y", "Y", "O", "O", "O", "O", "O", "O", "O", "O", "O", "O", "O", "O", "O", "O", "O", "O", "O", "O", "O", "O", "O", "O", "O", "O", "O", "O", "O", "O", "O", "O", "O", "O", "O", "O", "O", "O", "O", "O", "O", "Zr", "Zr", "Zr", "Zr", "Zr", "Zr", "Zr", "Zr", "Zr", "Zr", "Zr", "Zr", "Zr", "Pb", "Pb", "Pb", "Pb", "Pb", "Pb", "Pb", "Pb", "Pb", "Pb", "Pb", "Pb", "Pb"], "cell": [[5.699, 0.0, 0.0], [0.0, 5.699, 0.0], [0.021183, -0.122353, 49.751733]], "positions": [[1.139342, 1.61633, 49.251233], [1.125862, 1.694191, 7.584834], [1.133565, 1.649699, 15.670168], [4.023763, 1.116595, 8.545126], [4.031466, 1.072103, 16.63046], [1.704123, 4.41556, 49.291941], [1.690643, 4.493421, 7.625542], [1.698346, 4.448929, 15.710876], [4.588545, 3.915825, 8.585834], [4.596248, 3.871333, 16.671168], [0.590327, 0.331204, 2.013149], [0.59803, 0.286712, 10.098483], [0.605733, 0.24222, 18.183817], [2.103904, 3.031441, 1.970229], [2.111607, 2.986949, 10.055563], [2.11931, 2.942457, 18.140897], [1.051481, 1.722559, 4.626934], [1.059184, 1.678067, 12.712268], [1.066887, 1.633575, 20.797602], [3.996445, 1.053715, 3.583191], [4.004148, 1.009223, 11.668525], [4.011851, 0.964731, 19.753859], [1.710258, 4.600793, 4.502144], [1.717961, 4.556301, 12.587478], [1.725664, 4.511809, 20.672812], [4.655222, 3.931949, 3.4584], [4.662925, 3.887457, 11.543734], [4.670628, 3.842965, 19.629068], [5.116376, 5.323304, 6.072185], [5.124079, 5.278812, 14.157519], [3.6028, 2.623067, 6.115106], [3.610503, 2.578575, 14.20044], [3.618206, 2.534083, 22.285774], [-0.0, 0.0, -0.0], [0.007703, 5.654508, 8.085334], [0.015406, 5.610016, 16.170668], [2.857203, 2.805008, 8.085334], [2.864906, 2.760516, 16.170668], [0.003852, 5.676754, 4.042667], [0.011555, 5.632262, 12.128001], [0.019258, 5.58777, 20.213335], [2.853352, 2.827254, 4.042667], [2.861055, 2.782762, 12.128001], [2.868758, 2.73827, 20.213335], [2.907209, 5.425951, 1.997535], [2.914912, 5.381459, 10.082869], [2.922615, 5.336967, 18.168203], [5.616894, 2.545065, 1.962379], [5.624597, 2.500573, 10.047713], [5.6323, 2.456081, 18.133047], [2.799494, 0.228557, 6.087799], [2.807197, 0.184065, 14.173133], [0.08981, 3.109443, 6.122955], [0.097513, 3.064951, 14.208289], [0.105216, 3.020459, 22.293623], [1.151385, 1.595309, 24.123523], [1.151385, 1.595309, 32.590312], [1.151385, 1.595309, 41.057101], [4.000885, 1.009485, 24.579209], [4.000885, 1.009485, 33.045998], [4.000885, 1.009485, 41.512787], [3.979702, 1.131838, 0.227843], [1.740481, 4.444809, 24.123523], [1.740481, 4.444809, 32.590312], [1.740481, 4.444809, 41.057101], [4.589981, 3.858985, 24.579209], [4.589981, 3.858985, 33.045998], [4.589981, 3.858985, 41.512787], [4.568798, 3.981338, 0.227843], [0.352943, 5.625073, 26.468063], [0.352943, -0.073927, 34.934852], [0.352943, -0.073927, 43.401641], [2.538923, 2.775573, 26.468063], [2.538923, 2.775573, 34.934852], [2.538923, 2.775573, 43.401641], [1.151385, 1.595309, 28.812603], [1.151385, 1.595309, 37.279392], [1.151385, 1.595309, 45.746181], [4.000885, 1.009485, 28.356918], [4.000885, 1.009485, 36.823707], [4.000885, 1.009485, 45.290496], [1.740481, 4.444809, 28.812603], [1.740481, 4.444809, 37.279392], [1.740481, 4.444809, 45.746181], [4.589981, 3.858985, 28.356918], [4.589981, 3.858985, 36.823707], [4.589981, 3.858985, 45.290496], [5.388423, 5.528221, 22.234669], [5.388423, 5.528221, 30.701458], [5.388423, 5.528221, 39.168247], [5.388423, 5.528221, 47.635036], [3.202443, 2.678721, 30.701458], [3.202443, 2.678721, 39.168247], [3.202443, 2.678721, 47.635036], [0.021183, 5.576647, 24.351366], [0.021183, 5.576647, 32.818155], [0.021183, 5.576647, 41.284944], [2.870683, 2.727147, 24.351366], [2.870683, 2.727147, 32.818155], [2.870683, 2.727147, 41.284944], [2.8495, 2.8495, -0.0], [0.021183, 5.576647, 28.584761], [0.021183, 5.576647, 37.05155], [0.021183, 5.576647, 45.518339], [2.870683, 2.727147, 28.584761], [2.870683, 2.727147, 37.05155], [2.870683, 2.727147, 45.518339], [2.850203, 5.474309, 26.468063], [2.850203, 5.474309, 34.934852], [2.850203, 5.474309, 43.401641], [0.041663, 2.624809, 26.468063], [0.041663, 2.624809, 34.934852], [0.041663, 2.624809, 43.401641], [2.891163, -0.020015, 22.234669], [2.891163, -0.020015, 30.701458], [2.891163, -0.020015, 39.168247], [2.891163, -0.020015, 47.635036], [5.699703, 2.829485, 30.701458], [5.699703, 2.829485, 39.168247], [5.699703, 2.829485, 47.635036]]}, "structure_after_relaxing_A": {"symbols": ["O", "O", "O", "O", "O", "O", "O", "O", "O", "O", "O", "O", "O", "O", "O", "O", "O", "O", "O", "O", "O", "O", "O", "O", "O", "O", "O", "O", "O", "O", "O", "O", "O", "Sc", "Sc", "Sc", "Sc", "Sc", "Sc", "Sc", "Sc", "Lu", "Lu", "Lu", "La", "La", "La", "Y", "Y", "Y", "La", "La", "Y", "Y", "Y", "O", "O", "O", "O", "O", "O", "O", "O", "O", "O", "O", "O", "O", "O", "O", "O", "O", "O", "O", "O", "O", "O", "O", "O", "O", "O", "O", "O", "O", "O", "O", "O", "O", "O", "O", "O", "O", "O", "O", "Zr", "Zr", "Zr", "Zr", "Zr", "Zr", "Zr", "Zr", "Zr", "Zr", "Zr", "Zr", "Zr", "Pb", "Pb", "Pb", "Pb", "Pb", "Pb", "Pb", "Pb", "Pb", "Pb", "Pb", "Pb", "Pb"], "cell": [[5.699, 0.0, 0.0], [0.0, 5.699, 0.0], [0.021183, -0.122353, 49.751733]], "positions": [[1.096413, 1.660067, 49.530582], [1.125862, 1.694191, 7.584834], [1.138598, 1.635697, 15.656863], [4.023763, 1.116595, 8.545126], [4.013262, 1.050253, 16.608831], [1.828228, 4.537167, 49.523357], [1.690643, 4.493421, 7.625542], [1.693867, 4.440806, 15.712561], [4.588545, 3.915825, 8.585834], [4.585555, 3.864931, 16.715072], [0.567293, 0.304659, 2.032036], [0.59803, 0.286712, 10.098483], [0.607544, 0.234629, 18.18994], [2.143861, 3.012994, 1.980855], [2.111607, 2.986949, 10.055563], [2.105261, 2.944596, 18.160789], [1.066104, 1.732183, 4.626639], [1.059184, 1.678067, 12.712268], [0.936994, 1.717988, 20.706238], [4.022556, 1.080449, 3.580153], [4.004148, 1.009223, 11.668525], [4.048035, 1.047692, 19.63678], [1.739298, 4.624416, 4.480568], [1.717961, 4.556301, 12.587478], [1.609719, 4.444741, 20.70123], [4.667715, 3.937217, 3.457785], [4.662925, 3.887457, 11.543734], [4.602593, 3.893436, 19.714545], [5.121136, 5.32044, 6.07284], [5.124079, 5.278812, 14.157519], [3.610118, 2.623459, 6.12172], [3.610503, 2.578575, 14.20044], [3.574954, 2.744674, 22.348434], [0.032709, -0.045581, -0.005659], [0.007703, 5.654508, 8.085334], [0.012102, 5.612349, 16.176449], [2.857203, 2.805008, 8.085334], [2.8544, 2.747818, 16.181902], [0.00565, 5.673745, 4.046299], [0.011555, 5.632262, 12.128001], [-0.00673, 5.633944, 20.199988], [2.876183, 2.840653, 4.06102], [2.861055, 2.782762, 12.128001], [2.82778, 2.696379, 20.24363], [2.897865, 5.453682, 2.010435], [2.914912, 5.381459, 10.082869], [2.918385, 5.31884, 18.154455], [5.624574, 2.515441, 1.955597], [5.624597, 2.500573, 10.047713], [5.603252, 2.459776, 18.217073], [2.800859, 0.233112, 6.093906], [2.807197, 0.184065, 14.173133], [0.093367, 3.105673, 6.12939], [0.097513, 3.064951, 14.208289], [0.090137, 3.114738, 22.205139], [1.073614, 1.683873, 23.847852], [1.151385, 1.595309, 32.590312], [1.141558, 1.601289, 41.049567], [3.956487, 1.044438, 24.689251], [4.000885, 1.009485, 33.045998], [4.000014, 1.016861, 41.509341], [4.081096, 1.269512, 0.481699], [1.579414, 4.356387, 23.89585], [1.740481, 4.444809, 32.590312], [1.74125, 4.452391, 41.051181], [4.52769, 3.940564, 24.677405], [4.589981, 3.858985, 33.045998], [4.580295, 3.863685, 41.504257], [4.521443, 4.020012, 0.508381], [0.387762, 5.604924, 26.443102], [0.352943, -0.073927, 34.934852], [0.357767, -0.040944, 43.395214], [2.498731, 2.798918, 26.451676], [2.538923, 2.775573, 34.934852], [2.512579, 2.792458, 43.388553], [1.152735, 1.608641, 28.823304], [1.151385, 1.595309, 37.279392], [1.141747, 1.604334, 45.718505], [4.001669, 1.031711, 28.336089], [4.000885, 1.009485, 36.823707], [4.029981, 1.058973, 45.24323], [1.731285, 4.456438, 28.821782], [1.740481, 4.444809, 37.279392], [1.737111, 4.461879, 45.719461], [4.572987, 3.892603, 28.315703], [4.589981, 3.858985, 36.823707], [4.535034, 3.903896, 45.25183], [5.214006, 5.332124, 22.310577], [5.383931, 5.526115, 30.691571], [5.388423, 5.528221, 39.168247], [5.406835, 5.717138, 47.627149], [3.206104, 2.694138, 30.693065], [3.202443, 2.678721, 39.168247], [3.133072, 2.807605, 47.626224], [-0.032414, 5.677447, 24.31282], [0.021183, 5.576647, 32.818155], [0.017342, 5.571431, 41.289372], [2.888521, 2.760457, 24.309258], [2.870683, 2.727147, 32.818155], [2.864457, 2.725361, 41.278209], [2.811143, 2.827324, -0.042838], [0.035107, 5.607607, 28.561517], [0.021183, 5.576647, 37.05155], [-0.003706, 5.543813, 45.533854], [2.853181, 2.741492, 28.563874], [2.870683, 2.727147, 37.05155], [2.863073, 2.707245, 45.48838], [2.888616, 5.49344, 26.51533], [2.850203, 5.474309, 34.934852], [2.83703, 5.448335, 43.390509], [0.001277, 2.749602, 26.459106], [0.041663, 2.624809, 34.934852], [0.027281, 2.573624, 43.392848], [2.776068, 0.015855, 22.229922], [2.895155, -0.013469, 30.709449], [2.891163, -0.020015, 39.168247], [2.836603, -0.205759, 47.595859], [5.693561, 2.850141, 30.711592], [5.699703, 2.829485, 39.168247], [5.71915, 2.5505, 47.624478]]}}, "run_times": ["r²SCAN relaxation of a strained layer in the DFT code, 4 runs (20 atoms): 54 to 90 s each on 16 vCPUs (Intel Xeon).", "r²SCAN bands and permittivity of a strained layer in the DFT code, 2 runs (20 atoms): 132 to 173 s each on 16 vCPUs (Intel Xeon).", "r²SCAN, HSE06, dielectric-dependent hybrid and spin–orbit levels of a strained layer in the DFT code, 2 runs (20 atoms): 151 to 159 s each on 16 vCPUs (AMD EPYC, Intel Xeon).", "r²SCAN relaxation of the superlattice (120 atoms): 531 s on 16 vCPUs (Intel Xeon)."]}